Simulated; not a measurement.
{"material": "amorphous Hf₈₀Zr₂₀ oxynitride with 50% N", "nominal_atomic_percent": {"Hf": 30.77, "N": 30.77, "O": 30.77, "Zr": 7.69}, "how_its_cells_were_made": "The learned potential PET-MAD-S 1.6 cooled 6 melts of about 104 atoms (starting temperature 4100 to 4500 K) at 97 to 290 K/ps, with its pressure corrected to DFT's, to 45% of their starting temperature, and then to 300 K in a few ps. VASP, in r²SCAN+rVV10 without spin, then relaxed each glass's atoms and volume at 0 K. Springs kept the hot anions from pairing. So fast a quench leaves more disorder than a real glass has, and the composition may really crystallise or unmix.", "cell": "Number 4 of 6. One cell's values scatter about the glass's.", "atoms_in_the_cell": {"Hf": 32, "N": 32, "O": 32, "Zr": 8}, "structure": {"method": "A learned potential's quench, last relaxed in r²SCAN+rVV10 by our DFT code.", "cubic_cell_side_angstrom": 10.992, "positions_angstrom": {"Hf": [[4.45, 2.61, 6.1], [4.6, 10.41, 6.66], [9.65, 9.9, 9.77], [2.33, 8.3, 5.12], [7.18, 9.03, 0.86], [8.88, 0.63, 1.33], [7.09, 6.74, 3.18], [1.22, 3.24, 5.39], [10.65, 4.95, 8.49], [7.27, 1.56, 5.73], [5.48, 2.08, 0.57], [8.14, 2.41, 9.75], [4.61, 7.76, 9.36], [1.48, 0.0, 6.38], [10.69, 1.48, 8.3], [10.73, 0.91, 4.02], [0.54, 5.67, 2.87], [2.6, 5.61, 7.11], [7.59, 4.76, 5.84], [5.59, 7.45, 5.87], [0.79, 8.31, 8.0], [5.69, 10.43, 3.71], [0.06, 3.1, 0.6], [10.12, 6.62, 5.68], [8.63, 9.39, 3.75], [3.6, 1.48, 8.93], [3.19, 4.25, 1.03], [5.75, 5.81, 0.64], [2.8, 1.14, 2.31], [0.74, 9.05, 2.66], [9.26, 6.48, 0.88], [8.11, 6.96, 8.77]], "N": [[7.55, 5.43, 1.6], [7.65, 2.38, 0.91], [10.77, 10.26, 7.78], [5.99, 5.74, 4.68], [4.98, 3.91, 10.76], [0.44, 8.79, 10.04], [1.45, 6.39, 8.79], [2.42, 9.26, 6.98], [10.01, 2.1, 2.38], [5.68, 7.76, 1.76], [6.26, 6.48, 9.76], [3.64, 6.75, 5.53], [10.55, 0.48, 10.79], [1.64, 1.82, 3.91], [3.28, 1.05, 6.72], [4.43, 10.71, 2.26], [3.06, 8.7, 10.53], [3.17, 4.05, 5.5], [1.06, 10.05, 4.55], [7.9, 10.72, 10.73], [6.36, 3.27, 6.71], [8.67, 0.94, 8.31], [1.83, 10.37, 1.57], [0.09, 1.66, 6.22], [5.47, 1.14, 4.85], [10.26, 3.13, 9.59], [8.81, 0.26, 4.98], [10.14, 4.69, 1.73], [7.39, 10.48, 2.45], [9.38, 5.0, 6.92], [8.59, 7.95, 2.28], [6.69, 10.8, 6.87]], "O": [[4.02, 3.26, 8.09], [6.78, 8.5, 4.45], [10.14, 10.35, 2.65], [4.22, 2.62, 2.07], [1.2, 4.09, 7.36], [3.75, 1.07, 10.89], [1.34, 4.83, 0.23], [4.72, 5.11, 2.23], [4.55, 10.76, 8.67], [4.4, 9.25, 4.97], [1.88, 2.49, 1.02], [6.99, 6.44, 7.06], [3.61, 6.25, 0.12], [5.82, 9.16, 10.28], [0.28, 7.22, 1.39], [9.25, 8.52, 5.53], [7.98, 3.19, 4.45], [8.06, 9.03, 8.4], [4.26, 5.99, 8.15], [8.62, 8.11, 10.64], [2.33, 4.93, 2.82], [6.12, 1.68, 9.58], [0.18, 4.8, 4.66], [1.15, 6.97, 6.28], [10.0, 7.36, 7.7], [2.62, 8.08, 2.94], [1.68, 0.97, 8.97], [7.56, 4.15, 9.14], [0.3, 7.39, 3.97], [9.51, 5.91, 9.92], [8.66, 5.95, 4.38], [5.16, 8.52, 7.58]], "Zr": [[3.84, 8.88, 1.49], [8.49, 3.6, 2.5], [8.87, 10.15, 6.77], [6.62, 10.64, 9.0], [4.02, 5.32, 4.12], [1.61, 10.45, 10.56], [1.65, 6.97, 10.69], [5.63, 4.47, 8.73]]}}, "density": {"method": "The volume that VASP's r²SCAN+rVV10 gave after the learned potential's quench.", "known_error": "It was 4% from the measured density (root mean square) in 45 oxide glasses and dense films.", "g_per_cm3": 9.25}, "thermal_conductivity": {"method": "Calculated by the harmonic theory of Allen and Feldman, in r²SCAN+rVV10 without spin, by our plane-wave PAW DFT code. That relaxed the cell's atoms again at its volume, to 0.003 eV/Å, and found its force constants by perturbation theory, at 500 eV and Γ. They were interpolated to 4×4×4 wavevectors, with the long-ranged forces of the Born charges. A mode's diffusivity sums its couplings to the others by the heat flux, and we gave that sum's delta function a Gaussian's standard deviation of 1.1 meV, which is four spacings of the lower half of the modes. The modes have Bose–Einstein statistics, and the structure is frozen at every temperature. Anharmonicity, the long free paths of sound waves, any electrons' heat and a film's interfaces are left out.", "known_error": "It usually reads low, and it failed its check on films. For about 55 bulk oxide glasses at room temperature, it gave a median 0.8 of the measured value, and 0.65 to 1.1 for eight in ten. About a quarter of those were measured as diffusivities, which we multiplied by our own heat capacities. For 19 oxide and nitride films the median was 0.8 too, but that range was 0.5 to 1.6, and it predicted the changes between one laboratory's films no better than assuming none. In–Zn and In–Ga–Zn oxides read 0.45 to 0.75, and no oxide of Hf or Zr could be checked. Other temperatures are nearly unchecked, and the cold values can be much lower still, as Si₃N₄'s was at 100 K.", "at_300_k_w_per_m_k": 0.84, "along_x_y_and_z_at_300_k_w_per_m_k": [0.843, 0.841, 0.836], "by_temperature_w_per_m_k": {"100 K": 0.416, "150 K": 0.568, "200 K": 0.687, "250 K": 0.776, "300 K": 0.84, "400 K": 0.92, "500 K": 0.965, "600 K": 0.991}}, "dielectric_response": {"method": "Perturbation theory in r²SCAN+rVV10 by our DFT code, on a shifted 2×2×2 mesh, with the ions' part from the harmonic modes at Γ. One soft mode can dominate that part in a cell.", "known_error": "These weren't themselves checked against measurements. In 356 oxide cells both constants were a median 2% above those of a method in VASP, whose static constant erred by about 25% against measured oxides. That one was 1.6 to 1.8 times too high for five of nine films with much La or Zr, and only 0.4 to 0.6 of the four highest measured constants, those of Nb₂O₅, SrTa₂O₆, LaLuO₃ and a bismuth borate.", "electronic_dielectric_constant": 6.27, "static_dielectric_constant": 29.2, "mean_born_charges_e": {"Hf": 4.95, "N": -3.41, "O": -2.79, "Zr": 4.98}}, "notes_on_the_results": {"remarks": ["3 of the 6 melts showed Bragg peaks at first, and ended amorphous only when cooled again, faster."]}, "run_times": ["r²SCAN+rVV10 relaxation, perturbation theory with a field and Allen–Feldman sums in our DFT code (104 atoms): 990 s on 16 vCPUs (AMD EPYC)."]}